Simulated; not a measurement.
{"material": "P6₃mc Ru₇B₃(10-10) on Pm-3m TbMg(100)", "family": "joints between two conductors", "design": {"substrate": "TbMg", "film": "Ru7B3", "fit": 1}, "method": "One abrupt interface between two stoichiometric slabs in vacuum, at 0 K, with the film strained to the substrate. Indices are on the axes of each space group's standard setting. Each crystal was relaxed beforehand in r²SCAN+rVV10 in VASP. The learned potential PET-MAD ranked its faces and endings, and with D3 chose the arrangement, and but for magnetic metals and some other magnets set the film's thinning and inner displacements and each slab's far face, which DFT holds as they are. r²SCAN+rVV10 in our DFT code (PAW, 480 eV, dipole correction) relaxed up to 6 Å on each side of the interface, and the same atoms of each slab alone, for up to three pairs of endings. The values are those of the pair with the highest work of separation less the cost of its two cuts, which is the potential's less what the bare slabs gain in DFT.", "check_against_measurements": {"summary": "The works were compared with published values for 30 pairs. The 6 pairs of solid elements, whose values rest on estimated surface energies, were 0.27 J/m² off (root mean square), but the 24 of a metal on a carbide, nitride or boride, mostly measured as liquid drops and then raised by 28% (the median by which the solid metals' calculated surface energies exceed their liquids' measured surface tensions), were 1.3 J/m² too high on average, and their differences hardly beat predicting none (1.15 against 1.26 J/m²). The work functions of 41 faces, nearly all of elements, were 0.31 eV off, and 0.11 eV too low on average. Works between other compounds, and the distance, are unchecked. About a fifth of the library was added after this comparison: most of its magnets, ordered alloys and semimetals, every crystal of over 24 atoms, and those with Pr, Nd or a noble gas.", "properties": {"work of separation": {"bar": "missed, with an error in a change of 1.18 J/m², against a bar of 0.45 and 1.44 for predicting no change", "least_change_taken_as_resolved": "1.45 J/m²"}, "contact potential": {"bar": "missed, with an error in a change of 0.41 eV, against a bar of 0.30 and 0.82 for predicting no change", "least_change_taken_as_resolved": "0.45 eV"}}}, "known_limit": "Where our DFT code holds a lanthanide's 4f shell in the core, it uses pslibrary's PAW files with an added f projector. That projector was set by agreement with VASP, so a repeat in VASP isn't wholly independent.", "warnings": ["The 4f electrons of Tb are held in the core, as for a trivalent atom, by pslibrary's PAW files with an added f projector that was set by agreement with VASP.", "Nothing tests how far the two crystals would react in time, or whether this interface could be grown. Other faces, endings or oxygen contents can give very different values."], "substrate": {"formula": "TbMg", "space_group": "Pm-3m", "lattice_lengths_A": [3.788, 3.788, 3.788], "face": "(100)", "cells_in_the_ending": 1, "outer_planes_before_relaxing": "Tb, Mg at 1.9 Å", "on_the_relaxed_bare_face": "each element's outermost atom lies at a depth of 0.0 Å for Tb and 1.8 Å for Mg", "bare_work_function_eV": 2.91}, "film": {"formula": "Ru7B3", "space_group": "P6_3mc", "lattice_lengths_A": [7.454, 7.454, 4.7], "face": "(10-10)", "cells_in_the_ending": 1, "outer_planes_before_relaxing": "Ru₃, B₂ at 0.7 Å, Ru at 1.0 Å, RuB at 1.7 Å", "on_the_relaxed_bare_face": "each element's outermost atom lies at a depth of 0.0 Å for Ru and 0.2 Å for B", "note": "The lattice lengths are the unstrained crystal's, and the bare levels the strained film's.", "bare_work_function_eV": 4.82}, "fit": "3 cells of Ru₇B₃(10-10) on 7 of TbMg(100), with [1-213] along [012], in 100.5 Å² and 176 atoms; the film is strained by +0.3% and −4.7% in the plane and +2.1% along its normal", "values": {"work_of_separation_J_per_m2": 4.34, "shortest_distance_across_A": 2.5, "contact_potential_eV": 1.91}, "standard_errors": {}, "definitions": {"work_of_separation_J_per_m2": "The energy to part the interface into two relaxed slabs, with the film still strained.", "shortest_distance_across_A": "The shortest distance between an atom of the substrate and one of the film.", "contact_potential_eV": "The film's work function less the substrate's, on the bare faces that join."}, "search": ["the learned potential PET-MAD, with D3's dispersion, relaxed 48 placings of 6 pairs of endings, and has a work of separation of 4.40 J/m² for this one", "TbMg ends, before relaxing and in one cell of its face, in Tb, Mg at 1.9 Å", "Ru₇B₃ ends, before relaxing and in one cell of its face, in Ru₃, B₂ at 0.7 Å, Ru at 1.0 Å, RuB at 1.7 Å", "the potential has no spin, and was given Y in place of Tb"], "other_endings": ["in the same DFT with Ru₇B₃ ending in Ru₂, B₂ at 0.4 Å, Ru at 0.8 Å, RuB at 1.5 Å (the cut goes through a plane of Ru₃, and leaves it partly filled, with Ru₂), which ranks 0.36 J/m² behind: contact potential +1.97 eV and work of separation 4.27 J/m², with a bare work function of 4.88 eV for Ru₇B₃ and B–Tb nearest across (its joined cell's furthest atom, of Mg, moved 1.70 Å; less sure, for a rearranged joined cell)", "in the same DFT with Ru₇B₃ ending in Ru, Ru₃ at 1.3 Å, B₂ at 1.8 Å, Ru at 2.1 Å (the cut goes through a plane of Ru₃, and leaves it partly filled, with Ru), which ranks 0.44 J/m² behind: contact potential +1.73 eV and work of separation 4.17 J/m², with a bare work function of 4.64 eV for Ru₇B₃ and B–Tb nearest across (its joined cell's furthest atom, of Mg, moved 1.93 Å; less sure, for a rearranged joined cell)"], "bonding": "shortest distance across 2.50 Å (B–Tb, the film's atom first); contacts within 1.17 times their covalent radii and 0.7 Å of both atoms' shortest: B–Tb 10.9 per nm² at 2.50–2.97 Å, Ru–Tb 22.9 per nm² at 2.58–3.33 Å", "structure": {"cell_A": [[3.788, 7.577, 0.0], [-11.365, 3.788, 0.0], [0.0, 0.0, 40.32]], "symbols": "Mg Tb Mg Tb Mg Tb Mg Tb Mg Tb Mg Tb Mg Tb Mg Tb Mg Tb Mg Tb Mg Tb Mg Tb Mg Tb Mg Tb Mg Tb Mg Tb Mg Tb Mg Tb Mg Tb Mg Tb Mg Tb Mg Tb Mg Tb Mg Tb Mg Tb Mg Tb Mg Tb Mg Tb Ru Ru Ru B B Ru Ru B Ru Ru Ru Ru B Ru Ru B B Ru Ru Ru Ru Ru Ru B B Ru Ru B Ru Ru Ru Ru B Ru Ru B B Ru Ru Ru Ru Ru Ru B B Ru Ru B Ru Ru Ru Ru B Ru Ru B B Ru Ru Ru Ru Ru Ru B B Ru Ru B Ru Ru Ru Ru B Ru Ru B B Ru Ru Ru Ru Ru Ru B B Ru Ru B Ru Ru Ru Ru B Ru Ru B B Ru Ru Ru Ru Ru Ru B B Ru Ru B Ru Ru Ru Ru B Ru Ru B B Ru Ru Ru", "substrate_atoms": 56, "positions_from_the_learned_potential_A": [[-5.68, 5.68, 6.73], [-7.58, 3.79, 8.68], [-5.68, 5.68, 10.59], [-7.58, 3.79, 12.48], [-5.68, 5.68, 14.37], [-7.6, 3.84, 16.32], [-5.56, 5.76, 18.27], [-7.89, 3.97, 20.0], [-5.68, 9.47, 6.73], [-7.58, 7.58, 8.68], [-5.68, 9.47, 10.59], [-7.58, 7.58, 12.48], [-5.68, 9.47, 14.37], [-7.54, 7.54, 16.22], [-5.64, 9.32, 18.17], [-7.34, 7.46, 20.32], [-1.89, 5.68, 6.73], [-3.79, 3.79, 8.68], [-1.89, 5.68, 10.59], [-3.79, 3.79, 12.48], [-1.89, 5.68, 14.37], [-3.82, 3.79, 16.25], [-2.06, 5.71, 18.24], [-4.31, 3.57, 20.29], [-1.89, 9.47, 6.73], [-3.79, 7.58, 8.68], [-5.68, 1.89, 10.59], [-3.79, 7.58, 12.48], [-5.68, 1.89, 14.37], [-3.8, 7.56, 16.21], [-1.93, 9.39, 17.99], [-3.52, 7.81, 20.41], [-9.47, 5.68, 6.73], [3.79, 7.58, 8.68], [-9.47, 5.68, 10.59], [0.0, 0.0, 12.48], [-9.47, 5.68, 14.37], [-11.35, 3.79, 16.33], [-9.59, 5.96, 18.17], [-11.17, 3.81, 20.17], [1.89, 5.68, 6.73], [-0.0, 3.79, 8.68], [1.9, 5.68, 10.59], [-0.0, 3.79, 12.48], [1.89, 5.68, 14.37], [-0.05, 3.86, 16.27], [2.1, 5.44, 18.28], [-0.35, 3.96, 20.38], [-1.89, 1.89, 6.73], [-0.0, 7.58, 8.68], [-1.89, 1.89, 10.59], [-0.0, 7.58, 12.48], [-1.89, 1.89, 14.37], [0.05, 7.52, 16.31], [-1.89, 2.0, 18.17], [0.51, 7.35, 20.12], [1.61, 7.25, 33.59], [-2.02, 3.55, 33.31], [-2.15, 8.76, 33.31], [-1.32, 1.53, 33.34], [-0.49, 7.33, 33.34], [-2.13, 6.21, 32.63], [-3.49, 1.61, 32.36], [-3.53, 8.36, 31.84], [0.34, 6.69, 31.35], [-1.11, 0.44, 31.37], [-1.6, 2.84, 30.76], [-1.68, 8.08, 30.77], [0.82, 8.51, 30.36], [-10.5, 5.5, 30.0], [-4.03, 2.41, 29.35], [-2.21, 9.22, 29.07], [-2.4, 3.77, 29.01], [-0.15, 7.41, 28.62], [-1.58, 1.19, 28.62], [-2.92, 7.39, 28.37], [-1.66, 5.5, 27.27], [-5.21, 1.75, 27.01], [-2.86, 3.08, 27.0], [-0.97, 7.34, 26.6], [-1.14, 1.85, 26.6], [1.02, 8.08, 26.21], [-2.94, 7.4, 25.68], [-4.26, 2.83, 25.29], [-0.33, 0.98, 24.81], [-0.46, 6.18, 24.91], [-0.95, 8.59, 24.29], [-2.41, 2.38, 24.3], [-2.3, 6.47, 23.82], [1.47, 7.34, 23.39], [-3.44, 8.11, 23.15], [-2.55, 3.45, 22.26], [-1.77, 9.18, 22.21], [-0.84, 1.74, 22.24], [-1.02, 6.88, 22.23], [-3.45, 1.6, 22.04], [-4.71, 3.46, 33.59], [-4.55, 7.33, 33.31], [-8.47, 4.97, 33.31], [-3.85, 5.32, 33.34], [-6.8, 3.55, 33.34], [-4.65, 10.0, 32.63], [-6.01, 5.4, 32.36], [-9.84, 4.57, 31.84], [-5.98, 2.9, 31.35], [-3.63, 4.23, 31.37], [-4.13, 6.63, 30.76], [-7.99, 4.29, 30.77], [-5.49, 4.72, 30.36], [-1.66, 5.5, 30.0], [-6.55, 6.19, 29.35], [-8.53, 5.43, 29.07], [-4.93, 7.56, 29.01], [-6.47, 3.62, 28.62], [-4.11, 4.98, 28.62], [-9.24, 3.6, 28.37], [-4.19, 9.28, 27.27], [-7.74, 5.53, 26.99], [-5.41, 6.91, 26.98], [-7.3, 3.54, 26.59], [-3.68, 5.68, 26.66], [-5.32, 4.35, 26.26], [-9.22, 3.61, 25.59], [-6.79, 6.63, 25.22], [-2.92, 4.76, 24.9], [-6.75, 2.44, 24.88], [-7.23, 4.82, 24.17], [-4.93, 6.13, 24.19], [-4.79, 10.24, 23.69], [-4.73, 3.52, 23.29], [-9.71, 4.32, 22.95], [-5.26, 7.28, 22.32], [-8.05, 5.53, 22.23], [-3.25, 5.45, 22.22], [-7.09, 3.0, 22.24], [-5.96, 5.38, 21.82], [-7.23, 7.25, 33.59], [-7.07, 11.12, 33.31], [0.37, 4.97, 33.31], [-6.38, 9.1, 33.34], [-9.33, 7.33, 33.34], [0.4, 2.43, 32.63], [-8.54, 9.19, 32.36], [-1.0, 4.57, 31.84], [-8.5, 6.69, 31.35], [-6.16, 8.02, 31.37], [-6.65, 10.41, 30.76], [0.85, 4.29, 30.77], [-8.02, 8.51, 30.36], [-4.18, 9.29, 30.0], [2.29, 6.19, 29.35], [0.31, 5.43, 29.07], [-11.24, 3.77, 29.01], [-8.99, 7.41, 28.62], [-6.64, 8.77, 28.62], [-0.4, 3.6, 28.37], [-10.5, 5.5, 27.27], [1.12, 5.51, 27.01], [-7.9, 10.68, 26.98], [1.59, 3.51, 26.55], [-6.18, 9.46, 26.62], [-7.83, 8.11, 26.25], [-0.37, 3.6, 25.65], [2.12, 6.52, 25.3], [-5.44, 8.54, 24.83], [-9.23, 6.2, 24.82], [1.56, 4.78, 24.19], [-7.45, 9.89, 24.19], [0.32, 2.7, 23.72], [-7.29, 7.37, 23.21], [-0.91, 4.36, 23.14], [3.5, 7.33, 22.59], [0.69, 5.56, 22.29], [-5.79, 9.3, 22.05], [-9.72, 6.83, 22.13], [2.71, 5.54, 21.83]], "relaxed_positions_A": [[-5.68, 5.68, 6.73], [-7.58, 3.79, 8.68], [-5.68, 5.68, 10.59], [-7.58, 3.79, 12.48], [-5.68, 5.68, 14.37], [-7.61, 3.85, 16.32], [-5.54, 5.74, 18.22], [-7.91, 3.95, 19.97], [-5.68, 9.47, 6.73], [-7.58, 7.58, 8.68], [-5.68, 9.47, 10.59], [-7.58, 7.58, 12.48], [-5.68, 9.47, 14.37], [-7.53, 7.54, 16.16], [-5.63, 9.28, 18.14], [-7.3, 7.42, 20.29], [-1.89, 5.68, 6.73], [-3.79, 3.79, 8.68], [-1.89, 5.68, 10.59], [-3.79, 3.79, 12.48], [-1.89, 5.68, 14.37], [-3.82, 3.78, 16.21], [-2.06, 5.69, 18.2], [-4.38, 3.54, 20.29], [-1.89, 9.47, 6.73], [-3.79, 7.58, 8.68], [-5.68, 1.89, 10.59], [-3.79, 7.58, 12.48], [-5.68, 1.89, 14.37], [-3.78, 7.55, 16.16], [-1.94, 9.39, 17.96], [-3.44, 7.78, 20.39], [-9.47, 5.68, 6.73], [3.79, 7.58, 8.68], [-9.47, 5.68, 10.59], [0.0, 0.0, 12.48], [-9.47, 5.68, 14.37], [-11.36, 3.79, 16.34], [-9.59, 5.98, 18.13], [-11.15, 3.78, 20.12], [1.89, 5.68, 6.73], [-0.0, 3.79, 8.68], [1.9, 5.68, 10.59], [0.0, 3.79, 12.48], [1.89, 5.68, 14.37], [-0.06, 3.85, 16.22], [2.12, 5.39, 18.26], [-0.42, 3.93, 20.37], [-1.89, 1.89, 6.73], [-0.0, 7.58, 8.68], [-1.89, 1.89, 10.59], [0.0, 7.58, 12.48], [-1.89, 1.89, 14.37], [0.07, 7.49, 16.32], [-1.9, 2.0, 18.14], [0.56, 7.33, 20.08], [1.59, 7.28, 33.65], [-2.04, 3.57, 33.37], [-2.17, 8.79, 33.37], [-1.34, 1.56, 33.4], [-0.51, 7.36, 33.4], [-2.14, 6.24, 32.69], [-3.5, 1.64, 32.42], [-3.54, 8.39, 31.9], [0.32, 6.72, 31.4], [-1.12, 0.47, 31.43], [-1.62, 2.87, 30.82], [-1.7, 8.11, 30.82], [0.81, 8.53, 30.42], [-10.51, 5.53, 30.06], [-4.04, 2.43, 29.41], [-2.23, 9.25, 29.12], [-2.42, 3.8, 29.07], [-0.17, 7.44, 28.67], [-1.6, 1.22, 28.68], [-2.94, 7.42, 28.42], [-1.68, 5.52, 27.33], [-5.22, 1.77, 27.04], [-2.89, 3.11, 27.05], [-0.96, 7.34, 26.63], [-1.15, 1.89, 26.63], [1.01, 8.12, 26.29], [-2.92, 7.43, 25.71], [-4.3, 2.9, 25.29], [-0.34, 0.99, 24.83], [-0.44, 6.2, 24.92], [-0.93, 8.62, 24.29], [-2.41, 2.38, 24.34], [-2.29, 6.47, 23.84], [1.49, 7.33, 23.37], [-3.45, 8.12, 23.17], [-2.59, 3.47, 22.29], [-1.74, 9.18, 22.22], [-0.82, 1.72, 22.25], [-1.0, 6.88, 22.24], [-3.44, 1.59, 22.0], [-4.72, 3.49, 33.65], [-4.56, 7.36, 33.37], [-8.48, 5.0, 33.37], [-3.87, 5.34, 33.4], [-6.82, 3.57, 33.4], [-4.67, 10.03, 32.69], [-6.03, 5.43, 32.42], [-9.86, 4.6, 31.9], [-5.99, 2.93, 31.4], [-3.65, 4.26, 31.43], [-4.14, 6.65, 30.82], [-8.01, 4.32, 30.82], [-5.51, 4.75, 30.42], [-1.67, 5.53, 30.06], [-6.57, 6.22, 29.41], [-8.54, 5.46, 29.12], [-4.94, 7.59, 29.07], [-6.48, 3.65, 28.67], [-4.12, 5.01, 28.68], [-9.25, 3.63, 28.42], [-4.2, 9.31, 27.33], [-7.76, 5.56, 27.04], [-5.45, 6.95, 27.04], [-7.29, 3.55, 26.61], [-3.7, 5.72, 26.69], [-5.34, 4.39, 26.31], [-9.22, 3.62, 25.62], [-6.85, 6.7, 25.22], [-2.93, 4.78, 24.92], [-6.73, 2.48, 24.9], [-7.21, 4.84, 24.18], [-4.93, 6.14, 24.22], [-4.78, 10.23, 23.7], [-4.73, 3.52, 23.28], [-9.69, 4.33, 22.98], [-5.25, 7.3, 22.3], [-8.05, 5.52, 22.21], [-3.28, 5.46, 22.24], [-7.09, 3.0, 22.21], [-5.95, 5.38, 21.85], [-7.25, 7.28, 33.65], [-7.09, 11.15, 33.37], [0.36, 5.0, 33.37], [-6.39, 9.13, 33.4], [-9.35, 7.36, 33.4], [0.38, 2.45, 32.69], [-8.55, 9.21, 32.42], [-1.02, 4.6, 31.9], [-8.52, 6.72, 31.4], [-6.17, 8.04, 31.43], [-6.67, 10.44, 30.82], [0.83, 4.32, 30.82], [-8.03, 8.53, 30.42], [-4.2, 9.32, 30.06], [2.27, 6.22, 29.41], [0.3, 5.46, 29.12], [-11.26, 3.8, 29.07], [-9.01, 7.44, 28.67], [-6.65, 8.8, 28.68], [-0.41, 3.63, 28.42], [-10.52, 5.52, 27.33], [1.11, 5.53, 27.04], [-7.93, 10.72, 27.04], [1.6, 3.51, 26.59], [-6.19, 9.48, 26.64], [-7.86, 8.16, 26.31], [-0.36, 3.62, 25.67], [2.09, 6.57, 25.33], [-5.46, 8.55, 24.84], [-9.22, 6.23, 24.84], [1.57, 4.81, 24.18], [-7.46, 9.91, 24.2], [0.33, 2.69, 23.73], [-7.29, 7.38, 23.19], [-0.91, 4.35, 23.15], [3.54, 7.3, 22.56], [0.7, 5.55, 22.28], [-5.8, 9.31, 22.04], [-9.72, 6.83, 22.1], [2.73, 5.5, 21.82]], "largest_force_eV_per_A": 0.05}, "run_times": ["structure search with the learned potential PET-MAD and D3 (176 atoms): 509 s on 16 vCPUs (AMD EPYC).", "r²SCAN+rVV10 relaxation of a slab in our DFT code, 7 runs (56 to 176 atoms): 45 to 1,925 s each on 16 vCPUs (AMD EPYC).", "r²SCAN+rVV10 single point of a slab in our DFT code, 3 runs (176 atoms): 396 to 436 s each on 60 vCPUs (Intel Xeon).", "r²SCAN+rVV10 single point of a slab in our DFT code, 4 runs (56 to 120 atoms): 31 to 395 s each on 16 vCPUs (AMD EPYC, Intel Xeon)."]}